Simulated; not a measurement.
{"formula": "Ca2Ge", "space_group": "Pnma", "property": "effective masses", "method": {"name": "r²SCAN without spin–orbit coupling or phonons, as the bare bands' conductivity masses, averaged over each edge's carriers at 300 K", "program": "The DFT code and BoltzTraP2 26.3.1", "known_error": "In our tests against HSE06 with spin–orbit coupling, r²SCAN's mean masses were 8% off for the electrons of 12 semiconductors and 13% off for the holes of nine, which were mostly too light."}, "notes": ["A carrier's mass is the harmonic mean over directions.", "The distance to the next band is the least at one k-point, among the states within 0.1 eV of the edge."], "structure": {"cell": {"a": 7.654, "b": 4.832, "c": 9.015}, "sites": [["Ca", "4c", 0.0188, 0.25, 0.1768], ["Ca", "4c", 0.1531, 0.25, 0.5757], ["Ge", "4c", 0.2536, 0.25, 0.8965]], "relaxed_in": "r²SCAN", "starting_structure": "a calculated one from the Materials Project"}, "values": {"electron_mass_mₑ": 0.31, "electron_masses_by_direction_mₑ": {"along b": 0.15, "along a": 0.68, "along c": 0.74}, "electron_density_of_states_mass_mₑ": 0.4, "effective_density_of_conduction_states_at_300_K_per_cm3": 6.5e+18, "conduction_bottom_at": "Γ", "distance_to_the_next_conduction_band_eV": 0.58, "hole_mass_mₑ": 0.47, "hole_masses_by_direction_mₑ": {"along a": 0.19, "along c": 1.9, "along b": 2.0}, "hole_density_of_states_mass_mₑ": 0.84, "effective_density_of_valence_states_at_300_K_per_cm3": 1.9e+19, "valence_top_at": "Γ", "distance_to_the_next_valence_band_eV": 0.3}, "ground_state": {"method": "r²SCAN", "program": "dft", "energy_above_hull_meV_per_atom": 0, "magnetic_order": "none"}, "notes_on_the_results": {"notes": ["The remaining notes are on the crystal's structure and ground state.", "At its size, the gap in r²SCAN is typically 20 to 40% too narrow, by our tests, and can be under half the real one."]}, "run_times": {"this_property": ["r²SCAN single point with band energies (12 atoms, 72 k-points, bands at 40 k-points): 24 s on 4 vCPUs (Intel Xeon).", "r²SCAN single point with band energies, 5 runs (12 atoms, 72 k-points): from 18 s to 39 s (both of those: bands at 320 k-points) on 16 vCPUs (AMD EPYC), summing to 2.4 min.", "BoltzTraP2, band interpolation and Boltzmann transport (12 atoms, 8 bands, 674 irreducible k-points): 14 s on 4 vCPUs (Intel Xeon).", "Together these used 41 vCPU-minutes."]}}